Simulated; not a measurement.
{"series": "the step H in the O vacancy → the vacancy + H on a nearby anion, in a cell of charge +1, at the O vacancy of amorphous HfO₂ in a stack of amorphous La₂O₃ on amorphous HfO₂, by its depth at interface 1, amorphous La₂O₃ under amorphous HfO₂", "what_changes": "its depth, and with it the local bonds and strain, which differ from site to site", "about": "These values are gathered from the members' own records, and the series may have further members that aren't given here. A pair of members is compared in the methods that have both. The methods disagree on it if two put it in opposite orders, each by more than any stated margin, and it's otherwise too close to tell if one is within that margin. Signs are counted likewise. A percentage is null where the mean size is within the margin. Agreement between methods doesn't show that they're right.", "quantities": [{"quantity": "the barrier from the start, in eV", "methods_and_checks": ["Plane-wave PAW DFT, with waves that fade out about a cutoff of 510 eV and end at 561, the one k-point (¼, ¼, ¼) and 0.01 eV of Gaussian smearing. A learned potential proposed each route, and r²SCAN and HSE06 each relaxed its ends and its elastic band, unless a member's note says otherwise. The other hybrids are single points on HSE06's path, and the other functionals on r²SCAN's. Each member has its own lowest route, so the partner atoms can differ, as well as what the series changes. A route has a start and an end. Each is this route's own local minimum, with the reactants or the products side by side, and their lowest form can lie well under it. Against 10 measured activation energies of H₂'s reaction with dangling bonds and of the H's loss, with zero-point terms, HSE06 was 0.35 eV off on average (16% of their size). That missed our marks, but beat predicting no change between like cases. The others' mean misses were: HISS 0.36 eV (17%), r²SCAN 0.39 eV (18%). At the Si and Ge of a channel, its barriers counted from H₂ in the gas were on average 0.33 eV too low (21%), and its energies to free an H atom 0.48 eV too high (18%). Some of the measured barriers count from H₂ dissolved in the oxide, which could move that first error by 0.1 eV (6%) either way. Those are all in Si, SiGe, SiC or SiO₂, and no other material's, passivant's or step's energy was checked."], "members": [{"member": "at a depth of 0.5 Å (O190, which was bonded to two Hf and two La)", "note": "In HSE06 the program warned that the band's barrier is doubtful. In HSE06 no point of the path is higher than its end, which stands for the top. In r²SCAN the end lies under 0.03 eV below the top, and so is hardly a minimum.", "HSE06": 2.65, "HISS": 2.8, "r²SCAN": 2.74}, {"member": "at a depth of 1.3 Å (O42, which was bonded to three Hf and one La)", "note": "In r²SCAN another route's end, with the products placed otherwise, lies 0.13 eV under this one's, so the barrier from there is that much higher. The two paths differ in whether Hf114–O210 changes, so some of the functionals' spread may come from that.", "HSE06": 2.53, "HISS": 2.76, "r²SCAN": 2.5}, {"member": "at a depth of 2.3 Å (O147, which was bonded to three Hf)", "HSE06": 3.42, "HISS": 3.62, "r²SCAN": 3.53}, {"member": "at a depth of 5.4 Å (O183, which was bonded to three Hf)", "note": "In HSE06 and r²SCAN the top still has the end's bonds unstretched. They change between other images, where a top of their own wasn't climbed, and could be higher. The two paths differ in whether La28–O64 changes, so some of the functionals' spread may come from that.", "HSE06": 3.36, "HISS": 3.54, "r²SCAN": 3.45}], "agreement": {"margin": 0.05, "all methods": {"on_each_member's_sign": {"agree": 4, "disagree": 0}, "on_each_pair's_order": {"agree": 5, "disagree": 0, "too_close_to_tell": 1}}, "HISS against HSE06": {"on_each_member's_sign": {"agree": 4, "disagree": 0}, "on_each_pair's_order": {"agree": 5, "disagree": 0, "too_close_to_tell": 1}, "mean_difference": 0.19, "mean_absolute_difference_as_percent_of_the_mean_size": 6.4, "mean_absolute_difference_in_changes_between_members_as_percent_of_their_mean_size": 7.7}, "r²SCAN against HSE06": {"on_each_member's_sign": {"agree": 4, "disagree": 0}, "on_each_pair's_order": {"agree": 6, "disagree": 0}, "mean_difference": 0.065, "mean_absolute_difference_as_percent_of_the_mean_size": 2.7, "mean_absolute_difference_in_changes_between_members_as_percent_of_their_mean_size": 12.4}}}, {"quantity": "the reverse barrier, in eV", "methods_and_checks": ["Plane-wave PAW DFT, with waves that fade out about a cutoff of 510 eV and end at 561, the one k-point (¼, ¼, ¼) and 0.01 eV of Gaussian smearing. A learned potential proposed each route, and r²SCAN and HSE06 each relaxed its ends and its elastic band, unless a member's note says otherwise. The other hybrids are single points on HSE06's path, and the other functionals on r²SCAN's. Each member has its own lowest route, so the partner atoms can differ, as well as what the series changes. A route has a start and an end. Each is this route's own local minimum, with the reactants or the products side by side, and their lowest form can lie well under it. Against 10 measured activation energies of H₂'s reaction with dangling bonds and of the H's loss, with zero-point terms, HSE06 was 0.35 eV off on average (16% of their size). That missed our marks, but beat predicting no change between like cases. The others' mean misses were: HISS 0.36 eV (17%), r²SCAN 0.39 eV (18%). At the Si and Ge of a channel, its barriers counted from H₂ in the gas were on average 0.33 eV too low (21%), and its energies to free an H atom 0.48 eV too high (18%). Some of the measured barriers count from H₂ dissolved in the oxide, which could move that first error by 0.1 eV (6%) either way. Those are all in Si, SiGe, SiC or SiO₂, and no other material's, passivant's or step's energy was checked."], "members": [{"member": "at a depth of 0.5 Å (O190, which was bonded to two Hf and two La)", "note": "In HSE06 the program warned that the band's barrier is doubtful. In HSE06 no point of the path is higher than its end, which stands for the top. In r²SCAN the end lies under 0.03 eV below the top, and so is hardly a minimum.", "HSE06": 0.0, "HISS": 0.0, "r²SCAN": 0.0}, {"member": "at a depth of 1.3 Å (O42, which was bonded to three Hf and one La)", "note": "In r²SCAN another route's end, with the products placed otherwise, lies 0.13 eV under this one's, so the barrier from there is that much higher. The two paths differ in whether Hf114–O210 changes, so some of the functionals' spread may come from that.", "HSE06": 0.57, "HISS": 0.73, "r²SCAN": 0.42}, {"member": "at a depth of 2.3 Å (O147, which was bonded to three Hf)", "HSE06": 0.13, "HISS": 0.13, "r²SCAN": 0.18}, {"member": "at a depth of 5.4 Å (O183, which was bonded to three Hf)", "note": "In HSE06 and r²SCAN the top still has the end's bonds unstretched. They change between other images, where a top of their own wasn't climbed, and could be higher. The two paths differ in whether La28–O64 changes, so some of the functionals' spread may come from that.", "HSE06": 0.7, "HISS": 0.78, "r²SCAN": 0.68}], "agreement": {"margin": 0.05, "all methods": {"on_each_member's_sign": {"agree": 3, "disagree": 0, "too_close_to_tell": 1}, "on_each_pair's_order": {"agree": 5, "disagree": 0, "too_close_to_tell": 1}}, "HISS against HSE06": {"on_each_member's_sign": {"agree": 3, "disagree": 0, "too_close_to_tell": 1}, "on_each_pair's_order": {"agree": 5, "disagree": 0, "too_close_to_tell": 1}, "mean_difference": 0.06, "mean_absolute_difference_as_percent_of_the_mean_size": 17.1, "mean_absolute_difference_in_changes_between_members_as_percent_of_their_mean_size": 22.0}, "r²SCAN against HSE06": {"on_each_member's_sign": {"agree": 3, "disagree": 0, "too_close_to_tell": 1}, "on_each_pair's_order": {"agree": 6, "disagree": 0}, "mean_difference": -0.03, "mean_absolute_difference_as_percent_of_the_mean_size": 15.7, "mean_absolute_difference_in_changes_between_members_as_percent_of_their_mean_size": 24.4}}}, {"quantity": "the reaction energy, in eV", "methods_and_checks": ["Plane-wave PAW DFT, with waves that fade out about a cutoff of 510 eV and end at 561, the one k-point (¼, ¼, ¼) and 0.01 eV of Gaussian smearing. A learned potential proposed each route, and r²SCAN and HSE06 each relaxed its ends and its elastic band, unless a member's note says otherwise. The other hybrids are single points on HSE06's path, and the other functionals on r²SCAN's. Each member has its own lowest route, so the partner atoms can differ, as well as what the series changes. A route has a start and an end. Each is this route's own local minimum, with the reactants or the products side by side, and their lowest form can lie well under it. Against 10 measured activation energies of H₂'s reaction with dangling bonds and of the H's loss, with zero-point terms, HSE06 was 0.35 eV off on average (16% of their size). That missed our marks, but beat predicting no change between like cases. The others' mean misses were: HISS 0.36 eV (17%), r²SCAN 0.39 eV (18%). At the Si and Ge of a channel, its barriers counted from H₂ in the gas were on average 0.33 eV too low (21%), and its energies to free an H atom 0.48 eV too high (18%). Some of the measured barriers count from H₂ dissolved in the oxide, which could move that first error by 0.1 eV (6%) either way. Those are all in Si, SiGe, SiC or SiO₂, and no other material's, passivant's or step's energy was checked."], "members": [{"member": "at a depth of 0.5 Å (O190, which was bonded to two Hf and two La)", "note": "In HSE06 the program warned that the band's barrier is doubtful. In HSE06 no point of the path is higher than its end, which stands for the top. In r²SCAN the end lies under 0.03 eV below the top, and so is hardly a minimum.", "HSE06": 2.65, "HISS": 2.8, "r²SCAN": 2.73}, {"member": "at a depth of 1.3 Å (O42, which was bonded to three Hf and one La)", "note": "In r²SCAN another route's end, with the products placed otherwise, lies 0.13 eV under this one's, so the barrier from there is that much higher. The two paths differ in whether Hf114–O210 changes, so some of the functionals' spread may come from that.", "HSE06": 1.96, "HISS": 2.04, "r²SCAN": 2.07}, {"member": "at a depth of 2.3 Å (O147, which was bonded to three Hf)", "HSE06": 3.29, "HISS": 3.48, "r²SCAN": 3.36}, {"member": "at a depth of 5.4 Å (O183, which was bonded to three Hf)", "note": "In HSE06 and r²SCAN the top still has the end's bonds unstretched. They change between other images, where a top of their own wasn't climbed, and could be higher. The two paths differ in whether La28–O64 changes, so some of the functionals' spread may come from that.", "HSE06": 2.66, "HISS": 2.76, "r²SCAN": 2.77}], "agreement": {"margin": 0.05, "all methods": {"on_each_member's_sign": {"agree": 4, "disagree": 0}, "on_each_pair's_order": {"agree": 5, "disagree": 0, "too_close_to_tell": 1}}, "HISS against HSE06": {"on_each_member's_sign": {"agree": 4, "disagree": 0}, "on_each_pair's_order": {"agree": 5, "disagree": 0, "too_close_to_tell": 1}, "mean_difference": 0.13, "mean_absolute_difference_as_percent_of_the_mean_size": 4.9, "mean_absolute_difference_in_changes_between_members_as_percent_of_their_mean_size": 9.5}, "r²SCAN against HSE06": {"on_each_member's_sign": {"agree": 4, "disagree": 0}, "on_each_pair's_order": {"agree": 5, "disagree": 0, "too_close_to_tell": 1}, "mean_difference": 0.0925, "mean_absolute_difference_as_percent_of_the_mean_size": 3.5, "mean_absolute_difference_in_changes_between_members_as_percent_of_their_mean_size": 3.7}}}]}